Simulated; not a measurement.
{"formula": "KDy(SO4)2·H2O", "space_group": "P2_1/c", "property": "Bader charges", "method": {"name": "r²SCAN, with Bader's analysis of the density", "program": "our DFT code", "known_error": "In our tests on ten compounds of lanthanides with 4f in the core, our DFT code's charge on the lanthanide was 0.03 to 0.08 e higher than VASP's, and no other element's differed by more."}, "notes": ["Sites are numbered by element in the order of the structure's list, and are given only where an element's atoms differ by 0.05 e or more.", "A Bader charge is not an oxidation state: in a salt it's usually smaller, and in an alloy it also counts how the atoms share the space.", "Our own script averages the atoms' charges, and gives any maximum of the density on a bond between two like atoms of a non-metal or metalloid to those atoms.", "The remaining notes are on the crystal's structure and ground state.", "Dy is calculated as trivalent, with its 4f electrons held in the core, so their moment and levels are left out. Its PAW file is pslibrary's, regenerated with an added f projector that was set by agreement with VASP.", "The gap in r²SCAN is usually too narrow, but the 4f levels that are left out, above all Pr's and Tb's, can really lie inside a wide gap, and make the real one narrower still."], "caution": "The crystal's structure or ground state is in some doubt; see the notes after the results.", "values": {"mean_charges_e": {"K": 0.91, "Dy": 2.35, "H": 0.64, "S": 4.1, "O": -1.41}, "charges_of_unlike_sites_e": {"O1": -1.43, "O2": -1.44, "O3": -1.44, "O4": -1.43, "O5": -1.25, "O6": -1.44, "O7": -1.44, "O8": -1.43, "O9": -1.44}, "mean_basin_volumes_Å3": {"K": 20.3, "Dy": 13.0, "H": 2.0, "S": 3.4, "O": 15.5}}, "structure": {"cell": {"a": 10.093, "b": 8.211, "c": 10.28, "beta": 119.11}, "sites": [["K", "4e", 0.2073, 0.1669, 0.1848], ["Dy", "4e", 0.2543, 0.6413, 0.0403], ["H", "4e", 0.4397, 0.5563, 0.6394], ["H", "4e", 0.3207, 0.5165, 0.4785], ["S", "4e", 0.0529, 0.6347, 0.183], ["S", "4e", 0.4932, 0.2064, 0.5958], ["O", "4e", 0.0619, 0.7594, 0.0821], ["O", "4e", 0.0841, 0.7083, 0.3255], ["O", "4e", 0.1014, 0.0641, 0.3854], ["O", "4e", 0.166, 0.5091, 0.2017], ["O", "4e", 0.3358, 0.5809, 0.564], ["O", "4e", 0.3769, 0.6182, 0.902], ["O", "4e", 0.4002, 0.0918, 0.6291], ["O", "4e", 0.4022, 0.2109, 0.9544], ["O", "4e", 0.445, 0.6738, 0.2801]], "relaxed_in": "r²SCAN", "starting_structure": "a calculated one from the Materials Project"}, "ground_state": {"method": "r²SCAN", "program": "our DFT code", "energy_above_hull_meV_per_atom": 0, "magnetic_order_without_4f_moments": "none"}, "notes_on_the_results": {"notes": ["The remaining notes are on the crystal's structure and ground state.", "The crystal's relaxation moved far from the starting structure.", "Learned potentials relaxed some other structures of this formula and put them higher, and DFT didn't calculate them, so one may still be lower."]}, "run_times": {"this_property": ["Our DFT code, r²SCAN single point with Bader charges (60 atoms, 60 k-points): 55 s on 16 vCPUs (AMD EPYC)."]}}